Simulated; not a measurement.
{"formula": "Ba4AgAuO6", "space_group": "Cmcm", "property": "point defect", "of": {"defect": "Cr on Ag's site"}, "method": {"name": "r²SCAN supercell at one k-point, searched from several starting structures in PBEsol, corrected for its size, and set against HSE06's band edges", "program": "VASP 6.6.1, with our DFT code for the band edges and the permittivity, and pydefect 0.10.1 for the correction", "known_error": "Twenty-nine levels of Ti to Cu, nearly all in tetrahedral semiconductors, were 0.2 eV from measured ones on average, but both in gaps of over 3.5 eV were 0.8 too high; formation energies were 0.5 eV off for Schottky and Frenkel pairs, nearly all in halides, and a like calculation of neutral oxygen vacancies was 0.8 eV off."}, "notes": ["Charges from +5 to −1 were calculated, in a supercell of 72 atoms whose images lie 10.9 Å apart. There, at one mean-value k-point, away from Γ, VASP relaxed 42 defect structures with PBEsol, and then, with r²SCAN, the best at each charge that the defect held. A relaxation stops, often at its first step in the second functional, once it is predicted to gain under 4 meV more in the first or 8 meV in the second, and that gain is counted. One that runs out of steps may have up to 50 meV left. The size correction (after Kumagai and Oba) uses a static permittivity of 12 to 20 by axis.", "Only the nearest neighbours are listed, so longer bonds may be left out.", "The remaining notes are on the crystal's structure and ground state.", "r²SCAN puts Cu's and Ag's filled d levels too high, so such a compound's gap is typically 0.8 to 1.5 eV too narrow, and can close."], "caution": "Some of these results are doubtful; see the notes after them.", "structure": {"cell": {"a": 13.258, "b": 5.807, "c": 11.431}, "sites": [["Ag", "4c", 0, 0.4052, 0.25], ["Ba", "8e", 0.3536, 0, 0], ["Ba", "8g", 0.1457, 0.9338, 0.25], ["Au", "4a", 0, 0, 0], ["O", "8e", 0.1538, 0, 0], ["O", "8f", 0, 0.27, 0.6089], ["O", "8g", 0.1598, 0.4022, 0.25]], "relaxed_in": "r²SCAN", "starting_structure": "a measured one from the Crystallography Open Database"}, "values": {"stable_charges": null, "transition_levels": null, "formation_energy_with_fermi_level_at_valence_band_top_eV": null, "formation_energy_with_fermi_level_in_mid_gap_eV": null}, "ground_state": {"method": "r²SCAN", "program": "our DFT code", "energy_above_hull_meV_per_atom": 0, "magnetic_order": "none"}, "notes_on_the_results": {"notes": ["The band edges are HSE06's, by our DFT code, 3.1 eV apart. Aligned by the mean electrostatic potential, HSE06's valence-band top lies 0.54 eV below r²SCAN's, and its conduction-band bottom 0.34 eV above r²SCAN's, whose gap is 2.18 eV with the supercell's settings. These values leave out spin–orbit coupling, which hardly changes the ground state's gap. Unless it is said below, a deep level stays put while those edges move, so its depth changes by that edge's shift.", "The defect's levels aren't settled, since at a charge of +5 a run didn't finish or didn't settle.", "The study goes on without counting those runs of the defect, so none of the numbers below is settled. That leaves no calculated state at a charge of +5, though one there may be stable. It may lie far lower, so any formation energy below may be far too high, and any charge beyond those that were calculated is a guess. As the Fermi level rises through the gap, the defect's charge goes from +4 to +3, then +2, then +1, then 0, then −1. (+4/+3) lies 0.07 eV above the valence-band top and 2.99 eV below the conduction-band bottom. (+3/+2) lies 1.34 eV above the valence-band top and 1.72 eV below the conduction-band bottom. (+2/+1) lies 1.44 eV above the valence-band top and 1.62 eV below the conduction-band bottom. (+1/0) lies 1.80 eV above the valence-band top and 1.26 eV below the conduction-band bottom. (0/−1) lies 1.97 eV above the valence-band top and 1.10 eV below the conduction-band bottom.", "At a charge of +3, with two unpaired electrons and 93% of the atoms' spin on one Cr, it has 4 O at 1.74 to 1.80 Å, where Ag had 4 O at 2.12 to 2.48 Å, and lies 0.7 Å off the site. At a charge of +2, with three unpaired electrons and 77% of the atoms' spin on one Cr, it has 4 O at 1.78 to 1.85 Å, where Ag had 4 O at 2.12 to 2.48 Å, and lies 0.6 Å off the site. At a charge of +4, with one unpaired electron and 84% of the atoms' spin on one Cr, it has 4 O at 1.67 to 1.74 Å, where Ag had 4 O at 2.12 to 2.48 Å, and lies 0.7 Å off the site. At a charge of +1, with four unpaired electrons and 54% of the atoms' spin on one Cr, it has 4 O at 1.79 Å, where Ag had 4 O at 2.12 to 2.48 Å, and lies 0.5 Å off the site. At a charge of 0, with three unpaired electrons and 67% of the atoms' spin on one Cr, it has 4 O at 1.72 to 1.82 Å, where Ag had 4 O at 2.12 to 2.48 Å, and lies 0.4 Å off the site.", "Formation energy, not settled: 4.00 eV with the Fermi level in mid-gap (−0.38 eV at the valence-band top and 3.18 eV at the conduction-band bottom), under the conditions of growth that favour the defect most, with chemical potentials, counted from the elements at 0 K, of −6.15 eV for Cr and −0.01 eV for Ag, in equilibrium with solid Ba₉Au₂O₁₂ from the Materials Project, solid Ag₃Au from the Materials Project and solid Ba₃Cr₂O₈ from the Materials Project. Where the energy is below zero, the defect would form until it had moved the Fermi level.", "At a charge of +2 the defect can capture an electron from the conduction-band bottom, which frees 1.62 eV. Its luminescence isn't settled, since its levels aren't, so these numbers are only for information. The atoms then move, by 2.7 amu^½ Å in mass-weighted distance, and give 0.60 eV to phonons, so the emission peaks at 1.01 eV. Of that relaxation, 0.18 eV is the correction for the cell's size, mostly for the ions' polarisation beyond it. The motion and its forces are only those within the cell. By the forces that set off that motion, the phonons' mean energy is 48 meV, and so the Huang–Rhys factor is 12. That makes the band 0.40 eV wide at half its height in the cold, and 0.47 eV at 300 K. The two states' parabolas cross 0.42 eV up, which is the classical barrier to capture without light. Any error in HSE06's gap passes into these energies.", "At a charge of +5, +2, +1 and −1 at least one starting structure didn't settle, or rearranged the whole cell, and is left out. Where Cr has a partly filled d or f shell, its levels are less sure, since r²SCAN misplaces such a shell. That near the valence-band top, and at so high a charge, (+4/+3) may not lie in the gap at all, given the error of the correction for the cell's size."]}, "run_times": {"this_property": ["Our DFT code, r²SCAN single point (24 atoms, 24 k-points): 23 s on 4 vCPUs (AMD EPYC).", "Our DFT code, HSE06 single point with band energies (24 atoms, 24 k-points, bands at 5 k-points): 4.9 min on 16 vCPUs (AMD EPYC).", "Our DFT code, r²SCAN single point with band energies (24 atoms, 75 k-points, bands at 4 k-points): 11 s on 16 vCPUs (AMD EPYC).", "Our DFT code, r²SCAN DFPT Γ-point phonons, permittivity and Born charges with their ground state (24 atoms, 40 k-points, further k-points of its own for the field's response): 8.4 min on 16 vCPUs (Intel Xeon).", "pydefect, finite-size charge corrections, 42 runs: 2 to 4 s each on 4 vCPUs (AMD EPYC), summing to 1.7 min.", "Its runs, timed or not, include those on the perfect crystal, and any on an element, but not those behind its hull of competing phases."]}}